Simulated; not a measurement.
{"formula": "CsK2VSe4", "space_group": "I-42m", "property": "electric field gradients and quadrupole couplings", "method": {"name": "r²SCAN+rVV10", "program": "dft", "known_error": "In our tests on 74 crystals, 83 quadrupole couplings of various elements lay typically 10% from the measured ones, and within 25% four times in five, though small ones can be far off."}, "notes": ["The gradients are for atoms at rest. Vzz is the tensor's principal value of largest size. A coupling is the size of eQVzz/h, for the isotope's tabulated quadrupole moment Q (Stone, IAEA, INDC(NDS)-0833, 2021).", "The remaining notes are on the crystal's structure and ground state.", "The gap in r²SCAN+rVV10 is typically 20 to 30% too narrow, by our tests."], "caution": "Some of these results are doubtful; see the notes after them.", "structure": {"cell": {"a": 8.067, "c": 8.875}, "sites": [["Cs", "2a", 0, 0, 0], ["K", "4d", 0, 0.5, 0.25], ["V", "2b", 0, 0, 0.5], ["Se", "8i", 0.1662, 0.1662, 0.3575]], "relaxed_in": "r²SCAN+rVV10", "starting_structure": "a calculated one from the Alexandria database"}, "values": {"sites": {"Cs": {"Vzz_1e21_V_per_m2": -6.78, "asymmetry": 0.0, "isotope": "133Cs", "quadrupole_coupling_size_MHz": 0.562, "highest_NQR_line_MHz": 0.12}, "K": {"Vzz_1e21_V_per_m2": 3.27, "asymmetry": 0.0, "isotope": "39K", "quadrupole_coupling_size_MHz": 4.76, "highest_NQR_line_MHz": 2.38}, "V": {"Vzz_1e21_V_per_m2": 0.64, "asymmetry": 0.0, "Vzz_axis": "along c", "isotope": "51V", "quadrupole_coupling_size_MHz": 0.808, "highest_NQR_line_MHz": 0.173}, "Se": {"Vzz_1e21_V_per_m2": 5.18, "asymmetry": 0.9}}}, "ground_state": {"method": "r²SCAN+rVV10", "program": "dft", "energy_above_hull_meV_per_atom": 96, "magnetic_order": "none"}, "notes_on_the_results": {"notes": ["By Löwdin's projections, V's d orbitals hold 3.70 electrons, and dxy + dx²−y² − (dxz + dyz)/2 − dz² is +0.01, with z along the axis of Vzz. These counts move charge from anions to cations, so they compare only between sites with like neighbours, and to about 0.03 electron. A positive imbalance makes Vzz more positive, but uneven p orbitals, which aren't counted, often outweigh it.", "Where the asymmetry is near 1, Vzz's sign and axis say little."]}, "run_times": {"this_property": ["r²SCAN+rVV10 single point with electric field gradients (8 atoms, 5×5×5 k-mesh): 32 s on 4 vCPUs (Intel Xeon).", "r²SCAN+rVV10 single point (8 atoms, 5×5×5 k-mesh): 36 s on 4 vCPUs (Intel Xeon).", "Together these used 4.5 vCPU-minutes."]}}